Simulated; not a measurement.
{"formula": "SrIrGe3", "space_group": "I4mm", "property": "plasma frequency and Fermi velocity", "method": {"name": "r²SCAN", "program": "The DFT code and BoltzTraP2 26.3.1", "known_error": "In our tests on 28 metals, its plasma frequencies missed the measured ones by 13% in the median and were mostly too high, most of all in the magnets Fe and FeSn, at 1.7 and 2.6 times the measured."}, "notes": ["BoltzTraP2 interpolated the bands from 180 irreducible k-points. The sums over the Fermi surface are at 300 K, without spin–orbit coupling. The plasma frequency is Drude's, unscreened. All electrons are taken to have one mean free path λ, which isn't calculated. Correlations that make electrons heavier are left out."], "values": {"plasma_frequency_eV": 4.07, "rms_fermi_velocity_1e5_m_per_s": 6.33, "resistivity_times_mean_free_path_1e-16_ohm_m2": 19.7, "lowest_plasma_frequency_eV": 3.7, "highest_plasma_frequency_eV": 4.73, "resistivity_times_mean_free_path_along_best_axis_1e-16_ohm_m2": 14.2, "resistivity_times_mean_free_path_along_worst_axis_1e-16_ohm_m2": 24.5}, "structure": {"cell": {"a": 4.48, "c": 10.095}, "sites": [["Sr", "2a", 0, 0, 0], ["Ir", "2a", 0, 0, 0.3499], ["Ge", "2a", 0, 0, 0.5879], ["Ge", "4b", 0, 0.5, 0.2462]], "relaxed_in": "r²SCAN", "starting_structure": "a calculated one from the Materials Project"}, "ground_state": {"method": "r²SCAN", "program": "dft", "energy_above_hull_meV_per_atom": 0, "magnetic_order": "none"}, "notes_on_the_results": {"notes": ["The plasma frequency is 3.70 eV in the ab plane and 4.73 along c, with a root mean square of 4.07.", "The resistivity times λ is 24.5 × 10⁻¹⁶ Ω m² in the ab plane and 14.2 along c, with a harmonic mean of 19.7."]}, "run_times": {"this_property": ["r²SCAN single point with band energies, 3 runs (5 atoms, 432 k-points): from 13 s (bands at 180 k-points) to 21 s (bands at 320 k-points) on 4 vCPUs, summing to 52 s.", "BoltzTraP2, band interpolation and Boltzmann transport, 2 runs (5 atoms, 4 bands): 7 s (89 irreducible k-points) and 7 s (180 irreducible k-points) on 4 vCPUs (Intel Xeon).", "Together these used 4.4 vCPU-minutes."]}}